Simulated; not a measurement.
{"formula": "Ba2PdH2S10O34", "space_group": "P-1", "property": "band gap", "method": {"name": "HSE06, without phonons or spin–orbit coupling, but for the values that name the coupling", "program": "dft", "known_error": "We have no test on such crystals, and in our tests on nine compounds of Pd, Pt or Ir without moments, none an oxide, fluoride or chloride, HSE06 missed the measured gap by 0.3 eV on average, either way."}, "notes": ["If this gap lies between the filled and the empty d levels of Pd, excitations within that shell can absorb light far below it.", "Coordinates of k are in the reciprocal axes of the conventional cell."], "structure": {"cell": {"a": 8.954, "b": 9.35, "c": 9.476, "alpha": 119.78, "beta": 97.33, "gamma": 92.14}, "sites": [["Ba", "2i", 0.2616, 0.2847, 0.587], ["Pd", "1a", 0, 0, 0], ["H", "2i", 0.4221, 0.0933, 0.9388], ["S", "2i", 0.0737, 0.8285, 0.2077], ["S", "2i", 0.1341, 0.7428, 0.708], ["S", "2i", 0.3012, 0.5944, 0.0974], ["S", "2i", 0.3536, 0.3802, 0.2299], ["S", "2i", 0.387, 0.9244, 0.6774], ["O", "2i", 0.0013, 0.2366, 0.7082], ["O", "2i", 0.019, 0.7792, 0.6149], ["O", "2i", 0.0355, 0.1519, 0.9103], ["O", "2i", 0.128, 0.5775, 0.6798], ["O", "2i", 0.1511, 0.6659, 0.0675], ["O", "2i", 0.1685, 0.8729, 0.8859], ["O", "2i", 0.1945, 0.9603, 0.3006], ["O", "2i", 0.2433, 0.5088, 0.1905], ["O", "2i", 0.265, 0.3552, 0.3334], ["O", "2i", 0.2817, 0.0294, 0.6629], ["O", "2i", 0.295, 0.7566, 0.6442], ["O", "2i", 0.3209, 0.4723, 0.9355], ["O", "2i", 0.3488, 0.2386, 0.068], ["O", "2i", 0.4204, 0.7231, 0.2022], ["O", "2i", 0.4709, 1, 0.8539], ["O", "2i", 0.4942, 0.8623, 0.5688], ["O", "2i", 0.4987, 0.4777, 0.3083]], "relaxed_in": "r²SCAN", "starting_structure": "a calculated one from the Materials Project"}, "values": {"band_gap_eV": 3.83, "gap_type": "direct", "valence_top_at": "Γ", "conduction_bottom_at": "Γ", "least_direct_gap_eV": 3.83, "band_gap_with_spin_orbit_eV": 3.8}, "ground_state": {"method": "r²SCAN", "program": "dft", "energy_above_hull_meV_per_atom": 0, "band_gap_eV": 2.08, "magnetic_order": "none"}, "notes_on_the_results": {"notes": ["The conduction bands are as low at the zone-boundary point k = (0.5, −0.5, 0), to within 0.01 eV.", "The gap with spin–orbit coupling is HSE06's, less the 0.03 eV that the coupling takes from the gap in r²SCAN on this structure."]}, "run_times": {"this_property": ["HSE06 single point with band energies (49 atoms, 18 k-points, bands at 6 k-points): 47 s on 32 vCPUs (AMD EPYC).", "r²SCAN+SOC single point with band energies (49 atoms, 18 k-points, with a search for the band edges over many further k-points): 64 s on 16 vCPUs (AMD EPYC).", "Together these used 42 vCPU-minutes.", "Of these, the runs added for a study of the band edges with spin–orbit coupling (methods run: r²SCAN+SOC) used 17 vCPU-minutes.", "A calculation may also rest on runs that weren't added for it."]}}